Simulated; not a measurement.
{"formula": "CaZn3V4O12", "space_group": "P-1", "property": "band gap and magnetic moments under pressure", "method": {"name": "r²SCAN+U (U = 1 eV on V), from cells of slightly less and more volume with the shape and atoms relaxed, at 0 K", "program": "dft", "known_error": "In our tests of r²SCAN on nine mostly stiff crystals without moments, the gap's dE/d ln V was on average 1.0 eV from the measured one and its dE/dP 7 meV per GPa, though a soft crystal's error per GPa can be many times that, and those tests say nothing of a magnet's slopes."}, "notes": ["The remaining notes are on the crystal's structure and ground state.", "The crystal's structure is within 0.1 Å of space group R-3.", "r²SCAN+U can choose the wrong magnetic order, or give one to a crystal that really has none.", "A U can give moments to a compound with one d electron that really has none, as it does the metal SrVO₃, and VO₂, whose ions really pair.", "With a U, an order of the d orbitals can distort a crystal far more than it really does."], "values": {"gap_slope_with_pressure_meV_per_GPa": -7.7, "gap_slope_with_log_volume_eV": 1.67, "least_direct_gap_slope_with_log_volume_eV": 1.41, "log_moment_slope_with_log_volume": 0.51, "hydrostatic_bulk_modulus_GPa": 218}, "structure": {"cell": {"a": 6.355, "b": 6.359, "c": 6.374, "alpha": 109.54, "beta": 109.45, "gamma": 109.22}, "sites": [["Ca", "1a", 0, 0, 0], ["Zn", "1e", 0.5, 0.5, 0], ["Zn", "1f", 0.5, 0, 0.5], ["Zn", "1g", 0, 0.5, 0.5], ["V", "1b", 0, 0, 0.5], ["V", "1c", 0, 0.5, 0], ["V", "1d", 0.5, 0, 0], ["V", "1h", 0.5, 0.5, 0.5], ["O", "2i", 0.1063, 0.2888, 0.7994], ["O", "2i", 0.185, 0.4822, 0.3021], ["O", "2i", 0.1995, 0.8907, 0.7101], ["O", "2i", 0.2887, 0.7977, 0.1042], ["O", "2i", 0.3033, 0.181, 0.4834], ["O", "2i", 0.4808, 0.3034, 0.1828]], "relaxed_in": "r²SCAN+U (U = 1 eV on V)", "starting_structure": "a calculated one from the Open Quantum Materials Database"}, "ground_state": {"method": "r²SCAN+U", "program": "dft", "energy_above_hull_meV_per_atom": 67, "band_gap_eV": 0.69, "magnetic_order": "ferromagnetic"}, "notes_on_the_results": {"notes": ["With 2% less and more volume (steps of 0.02 in ln V), and the shape and atoms relaxed, in the same magnetic order, the pressure changes by +4.56 and −4.16 GPa, which is a bulk modulus of 218 GPa. Each 1% of volume changes a by 0.33%, b by 0.33% and c by 0.34%, and the angles too.", "The r²SCAN+U gap changes by −34 meV when squeezed and by +33 meV when stretched, so dE/d ln V is 1.67 eV and dE/dP is −7.7 meV per GPa.", "The least direct gap changes by −28 meV when squeezed and by +28 meV when stretched, so its dE/d ln V is 1.41 eV and its dE/dP is −6.5 meV per GPa.", "The integral of the spin density's size, which is 0.25 μB per atom, changes by −0.98% when squeezed and by +1.06% when stretched, so d ln m/d ln V is 0.51. The net moment doesn't change.", "The remaining notes are on the crystal's structure and ground state.", "The crystal's relaxation began in space group Im-3 with 20 atoms in the primitive cell, and didn't keep that symmetry."]}, "run_times": {"this_property": ["r²SCAN+U relaxation in a fixed cell, 11 runs (20 atoms, 6×6×6 k-mesh, spin-polarised): from 41 s (1 step) to 2.8 min (7 steps) on 16 vCPUs (AMD EPYC), summing to 19 min.", "r²SCAN+U single point with band energies, 3 runs (20 atoms, 6×6×6 k-mesh, spin-polarised): from 41 s (bands at 83 k-points) to 43 s (bands at 99 k-points) on 16 vCPUs (AMD EPYC), summing to 2.1 min.", "Together these used 5.7 vCPU-hours."]}}